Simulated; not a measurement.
{"formula": "SrCd2Ga2", "space_group": "I4/mmm", "property": "electric field gradients and quadrupole couplings", "method": {"name": "r²SCAN", "program": "dft", "known_error": "In our tests on 74 crystals, 83 quadrupole couplings of various elements lay typically 10% from the measured ones, and within 25% four times in five, though small ones can be far off."}, "notes": ["The gradients are for atoms at rest. Vzz is the tensor's principal value of largest size. A coupling is the size of eQVzz/h, for the isotope's tabulated quadrupole moment Q (Stone, IAEA, INDC(NDS)-0833, 2021)."], "caution": "Some of these results are doubtful; see the notes after them.", "values": {"sites": {"Sr": {"Vzz_1e21_V_per_m2": 2.7, "asymmetry": 0.0, "isotope": "87Sr", "quadrupole_coupling_size_MHz": 19.9, "highest_NQR_line_MHz": 3.31}, "Cd": {"Vzz_1e21_V_per_m2": -3.29, "asymmetry": 0.0}, "Ga": {"Vzz_1e21_V_per_m2": -0.66, "asymmetry": 0.0, "Vzz_axis": "along c (towards a neighbouring Ga)", "isotope": "69Ga", "quadrupole_coupling_size_MHz": 2.71, "highest_NQR_line_MHz": 1.36}}}, "structure": {"cell": {"a": 4.54, "c": 11.35}, "sites": [["Sr", "2a", 0, 0, 0], ["Cd", "4d", 0, 0.5, 0.25], ["Ga", "4e", 0, 0, 0.3906]], "relaxed_in": "r²SCAN", "starting_structure": "a calculated one from the Materials Project"}, "ground_state": {"method": "r²SCAN", "program": "dft", "energy_above_hull_meV_per_atom": 0, "magnetic_order": "none"}, "notes_on_the_results": {"notes": ["By Löwdin's projections, Ga's p orbital along the axis of Vzz holds 0.90 electrons, and the two across it 0.98 each on average. These counts move charge from anions to cations, so they compare only between sites with like neighbours, and to about 0.03 electron. In our tests an imbalance of under 0.2 electron followed the gradient poorly.", "At Sr and Cd, a coarser mesh of k-points may change the gradient by up to a quarter, or by 0.04 × 10²¹ V/m² where it is small."]}, "run_times": {"this_property": ["r²SCAN single point with electric field gradients (5 atoms, 3,888 k-points): 10 s on 16 vCPUs (AMD EPYC).", "r²SCAN single point with electric field gradients (5 atoms, 1,600 k-points): 15 s on 4 vCPUs (AMD EPYC).", "r²SCAN single point (5 atoms, 864 k-points): 16 s on 4 vCPUs (AMD EPYC).", "Together these used 4.7 vCPU-minutes."]}}